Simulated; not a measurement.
{"formula": "La2AgAlS5", "space_group": "Cmc2_1", "property": "electric field gradients and quadrupole couplings", "method": {"name": "r²SCAN", "program": "dft", "known_error": "In our tests on 74 crystals, 83 quadrupole couplings of various elements lay typically 10% from the measured ones, and within 25% four times in five, though small ones can be far off."}, "notes": ["The gradients are for atoms at rest. Vzz is the tensor's principal value of largest size. A coupling is the size of eQVzz/h, for the isotope's tabulated quadrupole moment Q (Stone, IAEA, INDC(NDS)-0833, 2021). A site's number counts its element's sites in the structure's order.", "The remaining notes are on the crystal's structure and ground state.", "r²SCAN puts Cu's and Ag's filled d levels too high, so such a compound's gap is typically 0.6 to 1.1 eV too narrow, and can close."], "caution": "Some of these results are doubtful; see the notes after them.", "values": {"sites": {"Ag": {"Vzz_1e21_V_per_m2": 2.28, "asymmetry": 0.62}, "La1": {"Vzz_1e21_V_per_m2": 3.81, "asymmetry": 0.04, "isotope": "139La", "quadrupole_coupling_size_MHz": 19.0, "highest_NQR_line_MHz": 4.07}, "La2": {"Vzz_1e21_V_per_m2": 10.6, "asymmetry": 0.88, "isotope": "139La", "quadrupole_coupling_size_MHz": 52.9, "highest_NQR_line_MHz": 10.4}, "Al": {"Vzz_1e21_V_per_m2": 0.47, "asymmetry": 0.17, "Vzz_axis": "towards a neighbouring S", "isotope": "27Al", "quadrupole_coupling_size_MHz": 1.66, "highest_NQR_line_MHz": 0.494}, "S1": {"Vzz_1e21_V_per_m2": 7.85, "asymmetry": 0.65, "isotope": "33S", "quadrupole_coupling_size_MHz": 13.2, "highest_NQR_line_MHz": 7.03}, "S2": {"Vzz_1e21_V_per_m2": -2.77, "asymmetry": 0.12, "isotope": "33S", "quadrupole_coupling_size_MHz": 4.64, "highest_NQR_line_MHz": 2.33}, "S3": {"Vzz_1e21_V_per_m2": 3.27, "asymmetry": 0.37, "isotope": "33S", "quadrupole_coupling_size_MHz": 5.48, "highest_NQR_line_MHz": 2.8}, "S4": {"Vzz_1e21_V_per_m2": 1.43, "asymmetry": 0.52, "isotope": "33S", "quadrupole_coupling_size_MHz": 2.4, "highest_NQR_line_MHz": 1.25}, "S5": {"Vzz_1e21_V_per_m2": 2.09, "asymmetry": 0.33, "isotope": "33S", "quadrupole_coupling_size_MHz": 3.51, "highest_NQR_line_MHz": 1.79}}}, "structure": {"cell": {"a": 3.964, "b": 17.473, "c": 11.483}, "sites": [["Ag", "4a", 0, 0.2247, 0], ["La", "4a", 0, 0.1217, 0.3403], ["La", "4a", 0, 0.1279, 0.7221], ["Al", "4a", 0, 0.4332, 0.5742], ["S", "4a", 0, 0.0417, 0.9756], ["S", "4a", 0, 0.293, 0.3481], ["S", "4a", 0, 0.3189, 0.6644], ["S", "4a", 0, 0.3673, 0.0259], ["S", "4a", 0, 0.4975, 0.7458]], "relaxed_in": "r²SCAN", "starting_structure": "a calculated one from the Alexandria database"}, "ground_state": {"method": "r²SCAN", "program": "dft", "energy_above_hull_meV_per_atom": 48, "magnetic_order": "none"}, "notes_on_the_results": {"notes": ["By Löwdin's projections, Al's p orbital along the axis of Vzz holds 0.54 electrons, and the two across it 0.56 each on average. These counts move charge from anions to cations, so they compare only between sites with like neighbours, and to about 0.03 electron. In our tests an imbalance of under 0.2 electron followed the gradient poorly.", "Where the asymmetry is near 1, Vzz's sign and axis say little."]}, "run_times": {"this_property": ["r²SCAN single point with electric field gradients (18 atoms, 120 k-points): 39 s on 4 vCPUs (AMD EPYC).", "r²SCAN single point (18 atoms, 120 k-points): 59 s on 4 vCPUs (AMD EPYC).", "Together these used 6.5 vCPU-minutes."]}}